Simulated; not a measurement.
{"formula": "Yb2MnS4", "space_group": "Fd-3m", "property": "surface energy and work function", "of": {"face": "(1 1 0)", "terminations": ["YbMnS2, with YbS2 at 1.93 Å beneath it as cut", "YbS2, with YbMnS2 at 1.93 Å beneath it as cut"]}, "method": {"name": "r²SCAN on a slab", "program": "dft", "known_error": "In our r²SCAN tests on four faces of Fe and Ni, work functions were 0.25 to 1.0 eV too low, and Fe's mean surface energy matched measurement; other magnets' are untested."}, "notes": ["The slab was started in the crystal's magnetic order, and no other was tried at the face.", "Its f electrons can settle in other orbitals than the crystal's, which isn't checked directly. In our tests that moved a metal's surface energy by about 0.1 J/m², and made an oxide's far too high.", "The surface stress is rough: in our test on one face of a metal, it went from 0.8 to 1.9 N/m with the mesh and the thickness.", "The moments are sizes, for each element's outermost atoms, however deep those lie. Each is within a sphere whose radius is about 0.4 of its atom's shortest bond, so a change in that bond at the face changes the value by that alone.", "The slab's two sides differ, so its energy and stress are their means, and any pair of numbers is in the order of the terminations.", "The slab is bare and stoichiometric. A learned potential (PET-OMat) chose its cut and starting positions, from which r²SCAN relaxed it, with its middle held. A reconstruction may have been missed, and no other thickness was tried.", "The values leave out spin–orbit coupling.", "The remaining notes are on the crystal's structure and ground state.", "r²SCAN binds trivalent Yb too weakly, by about 0.6 eV for each Yb atom beyond its usual error, and divalent YbCl₂ by 0.4, in our tests against measurement. It also puts Yb's filled 4f levels too high, which narrows the gap of a compound of divalent Yb or closes it.", "r²SCAN can give a metal moments that are too large, or that the real one lacks, and can choose the wrong order."], "caution": "Some of these results are doubtful; see the notes after them.", "structure": {"origin_choice": 2, "cell": {"a": 10.935}, "sites": [["Yb", "16c", 0, 0, 0], ["Mn", "8b", 0.375, 0.375, 0.375], ["S", "32e", 0.2469, 0.2469, 0.2469]], "relaxed_in": "r²SCAN", "starting_structure": "a calculated one from the Materials Project", "slab": {"atoms": 42, "thickness_A": 11.6, "surface_cell": {"a": 7.73, "b": 10.93, "gamma": 89.8}}}, "values": {"mean_surface_energy_J_per_m2": 0.68, "work_function_eV": [5.48, 4.82], "mean_tensile_surface_stress_averaged_over_directions_N_per_m": 0.1, "outer_atoms_move_out_from_slab_middle_A": [{"Mn": -0.73, "S": 0.15, "Yb": -0.3}, {"S": 0.05, "Yb": -0.17}], "moment_within_spheres_of_topmost_atoms_μB": [{"Mn": 4.08, "Yb": 0.58}, {"Mn": 4.17, "Yb": 0.57}], "their_moment_within_spheres_in_the_crystal_μB": [{"Mn": 4.18, "Yb": 0.71}, {"Mn": 4.18, "Yb": 0.71}]}, "ground_state": {"method": "r²SCAN", "program": "dft", "energy_above_hull_meV_per_atom": 54, "magnetic_order": "ferrimagnetic"}, "notes_on_the_results": {"notes": ["Relaxing forms new S–S bonds of 2.11 Å.", "It moves Mn atoms by up to 1.0 Å, so the values are of a face that has rearranged, and may no longer end as it was cut.", "The cut breaks 9.5 Yb–S (2.70 Å) and 2.4 Mn–S (2.42 to 2.43 Å) bonds per nm², for the two new faces together.", "Another cut of this face gives 0.81 J/m², as the mean of its two sides.", "The remaining notes are on the crystal's structure and ground state.", "In its magnetic order, a distortion strains the crystal by up to 0.3%, which is averaged out in the structure that is given.", "With an open 4f shell on Yb, the crystal may really have a gap: in our tests r²SCAN left none in NaYbS₂, to which HSE06 gave 2.2 eV."]}, "run_times": {"this_property": ["The learned potential PET-OMat, first guess at the structure, which DFT may not use (14 atoms): 11 s on 4 vCPUs (AMD EPYC).", "The learned potential PET-OMat, screening and relaxations of candidate slabs, 3 runs (at most 96 atoms): from 80 s (1 face) to 2.4 min (8 faces) on 16 vCPUs, summing to 5.7 min.", "r²SCAN relaxation in a fixed cell, 4 runs (spin-polarised, cell with vacuum): from 13 min (56 atoms, 15 k-points, 13 steps) to 21 min (42 atoms, 20 k-points, 19 steps) on 16 vCPUs (AMD EPYC), summing to 63 min.", "r²SCAN single point, 7 runs (spin-polarised): from 4.5 min (42 atoms, 35 k-points, cell with vacuum) to 20 min (28 atoms, 385 k-points) on 16 vCPUs, summing to 69 min.", "Together these used 37 vCPU-hours.", "These runs were for 4 cuts of its faces together."]}}